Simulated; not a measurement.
{"formula": "Y12Rh6In", "space_group": "Im-3", "property": "Bader charges", "method": {"name": "r²SCAN, with Bader's analysis of the density", "program": "our DFT code", "known_error": "In our tests on over 100 crystals, our DFT code's and VASP's mean charges of an element differed by 0.01 e in the median, and by about 0.3 e at most, in perchlorates, where our DFT code's match a calculation with all the electrons."}, "notes": ["A Bader charge is not an oxidation state: in a salt it's usually smaller, and in an alloy it also counts how the atoms share the space.", "Our own script averages the atoms' charges, and gives any maximum of the density on a bond between two like atoms of a non-metal or metalloid to those atoms.", "Electrons between the atoms, as in an electride, count as an atom's unless the density has a maximum there."], "structure": {"cell": {"a": 9.897}, "sites": [["Y", "24g", 0, 0.1923, 0.3007], ["Rh", "12e", 0.1261, 0, 0.5], ["In", "2a", 0, 0, 0]], "relaxed_in": "r²SCAN", "starting_structure": "a calculated one from the Alexandria database"}, "values": {"mean_charges_e": {"Y": 1.32, "Rh": -2.02, "In": -2.44}, "mean_basin_volumes_Å3": {"Y": 20.0, "Rh": 30.1, "In": 49.6}, "electrons_outside_the_atoms_per_formula_unit": 1.3}, "ground_state": {"method": "r²SCAN", "program": "our DFT code", "energy_above_hull_meV_per_atom": 69, "magnetic_order": "none"}, "notes_on_the_results": {"notes": ["The density has maxima away from the nuclei, whose 1.30 electrons per formula unit belong to no atom.", "The basins leave out 3% of the cell, where the density is under 0.001 electrons per bohr³ or belongs to no atom."]}, "run_times": {"this_property": ["Our DFT code, r²SCAN single point with Bader charges (19 atoms, 6×6×6 k-mesh): 14 s on 16 vCPUs (Intel Xeon)."]}}